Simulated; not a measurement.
{"formula": "V2Rh9Zn", "space_group": "P4/mmm", "property": "Bader charges", "method": {"name": "r²SCAN, with Bader's analysis of the density", "program": "our DFT code", "known_error": "In our tests on over 100 crystals, our DFT code's and VASP's mean charges of an element differed by 0.01 e in the median, and by about 0.3 e at most, in perchlorates, where our DFT code's match a calculation with all the electrons."}, "notes": ["Sites are numbered by element in the order of the structure's list, and are given only where an element's atoms differ by 0.05 e or more.", "A Bader charge is not an oxidation state: in a salt it's usually smaller, and in an alloy it also counts how the atoms share the space.", "Our own script averages the atoms' charges, and gives any maximum of the density on a bond between two like atoms of a non-metal or metalloid to those atoms.", "Electrons between the atoms, as in an electride, count as an atom's unless the density has a maximum there."], "values": {"mean_charges_e": {"V": 1.31, "Rh": -0.34, "Zn": 0.49}, "charges_of_unlike_sites_e": {"Rh1": -0.24, "Rh2": -0.4, "Rh3": -0.38, "Rh4": -0.32}, "mean_basin_volumes_Å3": {"V": 9.0, "Rh": 14.9, "Zn": 10.6}}, "structure": {"cell": {"a": 3.78, "c": 11.358}, "sites": [["V", "2g", 0, 0, 0.328], ["Rh", "1c", 0.5, 0.5, 0], ["Rh", "2e", 0, 0.5, 0.5], ["Rh", "2h", 0.5, 0.5, 0.3364], ["Rh", "4i", 0, 0.5, 0.173], ["Zn", "1a", 0, 0, 0]], "relaxed_in": "r²SCAN", "starting_structure": "a calculated one from the Alexandria database"}, "ground_state": {"method": "r²SCAN", "program": "our DFT code", "energy_above_hull_meV_per_atom": 15, "magnetic_order": "none"}, "run_times": {"this_property": ["Our DFT code, r²SCAN single point with Bader charges (12 atoms, 486 k-points): 30 s on 4 vCPUs (AMD EPYC)."]}}